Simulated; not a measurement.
{"formula": "K3AuGe4", "space_group": "Pmmn", "property": "band gap", "method": {"name": "HSE06, without phonons or spin–orbit coupling, but for the values that name the coupling", "program": "dft", "known_error": "In our tests on 150 semiconductors to which it gave 1 to 4 eV, HSE06 missed the measured gap by 0.3 eV on average, and was up to about 1 eV too narrow in ionic ones."}, "notes": ["HSE06's band edges were sought on its k-mesh, at points where the ground state's bands lie at or near their edges, and where its own levels pointed to a narrower gap. So a place that symmetry doesn't fix is usually taken from those bands, and is only rough.", "The change that spin–orbit coupling makes to the gap is from HSE06 made self-consistent with it.", "In our tests on 16 gaps under 4 eV, HSE06 with the coupling was 0.2 eV narrower than measured on average, and it can be 1 eV narrower in an ionic crystal.", "Coordinates of k are in the reciprocal axes of the conventional cell."], "values": {"band_gap_eV": 1.2, "gap_type": "indirect", "valence_top_at": "Γ", "conduction_bottom_at": "zone-boundary point k = (0.5, 0.5, 0)", "least_direct_gap_eV": 1.32, "least_direct_gap_at": "near k = (0, 0, 0.06)", "band_gap_with_spin_orbit_eV": 1.13, "least_direct_gap_with_spin_orbit_eV": 1.26}, "structure": {"origin_choice": 2, "cell": {"a": 6.688, "b": 11.918, "c": 6.104}, "sites": [["K", "2a", 0.25, 0.25, 0.0761], ["K", "4e", 0.25, 0.0139, 0.6678], ["Au", "2b", 0.25, 0.75, 0.812], ["Ge", "4e", 0.25, 0.6346, 0.1744], ["Ge", "4f", 0.5462, 0.25, 0.5557]], "relaxed_in": "r²SCAN", "starting_structure": "a measured one from the Crystallography Open Database"}, "ground_state": {"method": "r²SCAN", "program": "dft", "energy_above_hull_meV_per_atom": 0, "band_gap_eV": 0.97, "band_gap_with_spin_orbit_eV": 0.89, "magnetic_order": "none"}, "run_times": {"this_property": ["HSE06 single point with band energies (16 atoms, 32 k-points, bands at 3 k-points): 43 s on 32 vCPUs (AMD EPYC).", "HSE06 single point with band energies (16 atoms, 8 k-points, bands at 2 k-points): 27 s on 16 vCPUs (AMD EPYC).", "HSE06+SOC single point with band energies (16 atoms, 8 k-points, bands at 2 k-points): 1.7 min on 32 vCPUs (AMD EPYC).", "Together these used 83 vCPU-minutes."]}}